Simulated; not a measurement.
{"formula": "Mg3MnTe4", "space_group": "P-4m2", "property": "Bader charges", "method": {"name": "r²SCAN+rVV10, with Bader's analysis of the density", "program": "our DFT code", "known_error": "In our tests on over 100 crystals, our DFT code's and VASP's mean charges of an element differed by 0.01 e in the median, and by about 0.3 e at most, in perchlorates, where our DFT code's match a calculation with all the electrons."}, "notes": ["Sites are numbered by element in the order of the structure's list, and are given only where an element's atoms differ by 0.05 e or more.", "A Bader charge is not an oxidation state: in a salt it's usually smaller, and in an alloy it also counts how the atoms share the space.", "Our own script averages the atoms' charges, and gives any maximum of the density on a bond between two like atoms of a non-metal or metalloid to those atoms.", "The values leave out spin–orbit coupling.", "The remaining notes are on the crystal's structure and ground state.", "Without a U, the gap in r²SCAN+rVV10 of a compound with moments on an open d shell can be several times too narrow.", "With spin–orbit coupling a gap in r²SCAN+rVV10 is usually too narrow, so it needn't be nearer the real one than the gap without.", "r²SCAN+rVV10 can choose the wrong magnetic order, or give one to a crystal that really has none."], "values": {"mean_charges_e": {"Mg": 1.6, "Mn": 0.98, "Te": -1.45}, "charges_of_unlike_sites_e": {"Te1": -1.6, "Te2": -1.29}, "mean_basin_volumes_Å3": {"Mg": 7.6, "Mn": 17.4, "Te": 55.5}}, "structure": {"cell": {"a": 4.525, "c": 12.804}, "sites": [["Mg", "1a", 0, 0, 0], ["Mg", "2f", 0.5, 0.5, 0.2535], ["Mn", "1d", 0, 0, 0.5], ["Te", "2g", 0, 0.5, 0.1268], ["Te", "2g", 0, 0.5, 0.6194]], "relaxed_in": "r²SCAN+rVV10", "starting_structure": "a calculated one from the Materials Project"}, "ground_state": {"method": "r²SCAN+rVV10", "program": "our DFT code", "energy_above_hull_meV_per_atom": 10, "magnetic_order": "antiferromagnetic"}, "run_times": {"this_property": ["Our DFT code, r²SCAN+rVV10 single point with Bader charges (16 atoms, 64 k-points, spin-polarised): 36 s on 16 vCPUs (AMD EPYC)."]}}